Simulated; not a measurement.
{"formula": "Rb6Au3ICl2", "space_group": "C2/m", "property": "Mössbauer parameters", "of": {"nucleus": "197Au"}, "method": {"name": "r²SCAN+rVV10", "program": "dft", "known_error": "Those of linear gold(I) were 11 to 38% too small, and those of square-planar gold(III) up to 1.9 mm/s off, most of all where the measured one is near zero."}, "notes": ["Spin–orbit coupling is left out, which can move the gradients at and beside Au and I. In our tests it moved some heavy elements' by next to nothing, and Bi's in Bi₂Se₃ by over half.", "The line was fitted to shifts from −1.47 to +2.45 mm/s, so one outside that range may be further off.", "The remaining notes are on the crystal's structure and ground state.", "In our tests on compounds of Rh, Ir, Pd, Pt or Au with oxygen or a halogen, the gap in r²SCAN+rVV10 was typically 30 to 50% narrower than HSE06's, which may itself be too wide."], "values": {"sites": {"Au1": {"isomer_shift_mm_per_s": null, "quadrupole_splitting_mm_per_s": -0.27, "Vzz_1e21_V_per_m2": -2.43, "asymmetry": 0.44, "Vzz_axis": "at 63° to its shortest bond (to Rb)"}, "Au2": {"isomer_shift_mm_per_s": null, "quadrupole_splitting_mm_per_s": -0.13, "Vzz_1e21_V_per_m2": -1.17, "asymmetry": 0.58, "Vzz_axis": "along b"}}}, "structure": {"cell": {"a": 21.1, "b": 4.807, "c": 9.727, "beta": 104.02}, "sites": [["Rb", "4i", 0.1698, 0, 0.0746], ["Rb", "4i", 0.1734, 0, 0.5981], ["Rb", "4i", 0.4919, 0, 0.2329], ["Au", "2a", 0, 0, 0], ["Au", "4i", 0.339, 0, 0.6714], ["I", "2c", 0, 0, 0.5], ["Cl", "4i", 0.3302, 0, 0.1627]], "relaxed_in": "r²SCAN+rVV10", "starting_structure": "a calculated one from the Alexandria database"}, "ground_state": {"method": "r²SCAN+rVV10", "program": "dft", "energy_above_hull_meV_per_atom": 73, "magnetic_order": "none"}, "notes_on_the_results": {"notes": ["The parameters are for atoms at rest. Velocities are for the γ ray of 77.3 keV. The splitting has the sign of eQVzz, for the ground level's tabulated quadrupole moment Q of +547 mb (Stone, IAEA, INDC(NDS)-0833, 2021). A site's number counts its element's sites in the structure's order.", "At Au1 the isomer shift comes out as +8.89 mm/s.", "At Au2 the isomer shift comes out as +8.40 mm/s.", "By Löwdin's projections in the DFT code, Au1's d orbitals hold 9.96 electrons, and dxy + dx²−y² − (dxz + dyz)/2 − dz² is 0.00, with z along the axis of Vzz; Au2's d orbitals hold 9.96 electrons, and dxy + dx²−y² − (dxz + dyz)/2 − dz² is 0.00, with z along the axis of Vzz. These counts move charge from anions to cations, so they compare only between sites with like neighbours, and to about 0.03 electron. A positive imbalance makes Vzz more positive, but uneven p orbitals, which aren't counted, often outweigh it.", "The isomer shift is against a source in Pt, from the density at the nucleus by a straight line that is fitted to the measured shifts of 12 sites. It misses those by nearly a fifth of their range, so the shift isn't given as a value."]}, "run_times": {"this_property": ["r²SCAN+rVV10 single point with electric field gradients (12 atoms, 96 k-points): 43 s on 4 vCPUs (Intel Xeon).", "r²SCAN+rVV10 single point (12 atoms, 96 k-points): 18 s on 16 vCPUs (Intel Xeon).", "Together these used 7.7 vCPU-minutes."]}}